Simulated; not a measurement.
{"formula": "DyPtSi", "space_group": "Pnma", "property": "plasma frequency and Fermi velocity", "method": {"name": "r²SCAN", "program": "Our DFT code and BoltzTraP2 26.3.1", "known_error": "In our tests on 28 metals, its plasma frequencies missed the measured ones by 13% in the median and were mostly too high, most of all in the magnets Fe and FeSn, at 1.7 and 2.6 times the measured."}, "notes": ["BoltzTraP2 interpolated the bands from 1088 irreducible k-points. The sums over the Fermi surface are at 300 K, without spin–orbit coupling. The plasma frequency is Drude's, unscreened. All electrons are taken to have one mean free path λ, which isn't calculated. Correlations that make electrons heavier are left out.", "The remaining notes are on the crystal's structure and ground state.", "A real form can lie above another if it is made at high pressure or temperature. DFT can also misrank two forms, as r²SCAN puts rutile above anatase, and hcp Co above bcc.", "Dy is calculated as trivalent, with its 4f electrons held in the core, so their moment and levels are left out. Its PAW file is pslibrary's, regenerated with an added f projector that was set by agreement with VASP.", "The ground state's values with spin–orbit coupling are our DFT code's without it, plus the changes that VASP finds in r²SCAN, since our DFT code can't add it with our PAW files that hold 4f electrons in the core."], "structure": {"cell": {"a": 7, "b": 4.27, "c": 7.426}, "sites": [["Dy", "4c", -0.0039, 0.25, 0.2011], ["Pt", "4c", 0.1998, 0.25, 0.585], ["Si", "4c", 0.3136, 0.25, 0.9122]], "relaxed_in": "r²SCAN", "starting_structure": "a measured one from the Crystallography Open Database"}, "values": {"plasma_frequency_eV": 4.03, "rms_fermi_velocity_1e5_m_per_s": 5.3, "resistivity_times_mean_free_path_1e-16_ohm_m2": 16.9, "lowest_plasma_frequency_eV": 3.29, "highest_plasma_frequency_eV": 5.09, "resistivity_times_mean_free_path_along_best_axis_1e-16_ohm_m2": 10.4, "resistivity_times_mean_free_path_along_worst_axis_1e-16_ohm_m2": 25.6}, "ground_state": {"method": "r²SCAN", "program": "our DFT code", "energy_above_hull_meV_per_atom": 9, "magnetic_order_without_4f_moments": "none"}, "notes_on_the_results": {"notes": ["The plasma frequency is 5.09 eV along b, 3.48 along c and 3.29 along a, with a root mean square of 4.03. On their own k-mesh, these sums have 0.41 states per eV and atom at the Fermi level.", "The resistivity times λ is 10.4 × 10⁻¹⁶ Ω m² along b, 23.8 along c and 25.6 along a, with a harmonic mean of 16.9.", "The remaining notes are on the crystal's structure and ground state.", "The crystal lies 9 meV per atom above another structure of this formula, one from Alexandria in space group Imm2."]}, "run_times": {"this_property": ["Our DFT code, r²SCAN single point with band energies, 7 runs (12 atoms, 224 k-points): from 9 s (bands at 168 k-points) to 34 s (bands at 1,088 k-points) on 16 vCPUs (AMD EPYC), summing to 2.0 min.", "BoltzTraP2, band interpolation and Boltzmann transport, 4 runs (12 atoms, 6 bands): from 4 s (69 irreducible k-points) to 9 s (1,088 irreducible k-points) on 4 vCPUs (Intel Xeon), summing to 22 s.", "Together these used 34 vCPU-minutes."]}}